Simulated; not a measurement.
{"formula": "AgGaSnS4", "space_group": "I-4", "property": "refractive index and optical absorption", "method": {"name": "r²SCAN+rVV10 by independent particles, moved to HSE06's gap, without excitons, local fields, phonons or spin–orbit coupling", "program": "dft", "known_error": "In our tests on 54 crystals with direct gaps over 1.2 eV, it missed the refractive index measured below the gap by 3% on average, while Abbe numbers were about a quarter too high, and absorption near the edge was often only half the measured."}, "notes": ["The onsets share the error of HSE06's gap. In our tests on 80 compounds of Cu or Ag, HSE06 missed the measured gap by 0.35 eV on average, and was usually too narrow.", "The remaining notes are on the crystal's structure and ground state.", "r²SCAN+rVV10 puts Cu's and Ag's filled d levels too high, so such a compound's gap is typically 0.6 to 1.1 eV too narrow, and can close."], "values": {"refractive_index_at_long_wavelengths": 2.45, "electronic_permittivity": 6.02, "refractive_index_at_589_nm": 2.64, "refractive_index_at_589_nm_by_polarisation": {"across c": 2.66, "along c": 2.61}, "birefringence_at_long_wavelengths": 0.037, "birefringence_at_589_nm": 0.049, "abbe_number": null, "onset_of_direct_absorption_at_1_per_μm_eV": 2.62, "onset_above_band_gap_eV": 0.03, "onset_of_direct_absorption_at_10_per_μm_eV": 3.25, "direct_absorption_at_589_nm_per_μm": 0, "efficiency_of_an_ideal_solar_cell_0.5_μm_thick_by_direct_absorption_percent": 10.0}, "structure": {"cell": {"a": 5.702, "c": 10.171}, "sites": [["Ag", "2a", 0, 0, 0], ["Ga", "2c", 0, 0.5, 0.25], ["Sn", "2b", 0, 0, 0.5], ["S", "8g", 0.2381, 0.2434, 0.3591]], "relaxed_in": "r²SCAN+rVV10", "starting_structure": "a calculated one, made by putting other elements into a structure from the Materials Project or the Crystallography Open Database and relaxing it with the learned potential PET-OMat"}, "ground_state": {"method": "r²SCAN+rVV10", "program": "dft", "energy_above_hull_meV_per_atom": 37, "magnetic_order": "none"}, "notes_on_the_results": {"notes": ["Every transition is moved up by 0.67 eV, which makes the least direct gap 2.59 eV, as in HSE06. That is also its band gap.", "The transition across r²SCAN+rVV10's least direct gap, at Γ, is allowed: its Kane energy 2|p|²/m is 4.66 eV, as a mean over polarisations (7.0 across c and 0.00 along c). That is summed over the 2 transitions within about 0.03 eV of the lowest. Another strong transition lies only 0.12 eV higher, and isn't counted.", "Some polarisation reaches 1 per μm at 2.60 eV, and at 2.72 eV all of them do, a spread of 0.12 eV. By axis, it is first reached at 2.60 eV across c and 2.72 eV along c.", "Up to 10 eV, the mean ε₂, smoothed, has peaks of 6.6 at 3.6 eV, 4.4 at 4.6 eV, 8.8 at 6.3 eV and 8.2 at 7.8 eV.", "The mean index rises by 0.2249 from 656 to 486 nm, for an Abbe number of 7.3, which doesn't count, since the crystal absorbs at or near those wavelengths.", "Sunlight (AM1.5G) offers 5.2 mA/cm² above the band gap of 2.59 eV, of which a film 500 nm thick on a mirror, with no reflection at its front, absorbs 4.8. With only the radiative loss of a perfect absorber with that gap, a film's efficiency would be 10.0%."]}, "run_times": {"this_property": ["HSE06 single point with band energies (7 atoms, 4×4×4 k-mesh, bands at 1 k-point): 23 s on 16 vCPUs (AMD EPYC).", "r²SCAN+rVV10 single point with independent-particle optics, 2 runs (7 atoms, 5×5×5 k-mesh): 21 s (1 k-point for the optics, 13 empty bands) and 79 s (32 empty bands) on 4 vCPUs (AMD EPYC).", "Together these used 13 vCPU-minutes."]}}